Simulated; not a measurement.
{"formula": "NiRh2InC", "space_group": "P4/mmm", "property": "Bader charges", "method": {"name": "r²SCAN, with Bader's analysis of the density", "program": "our DFT code", "known_error": "In our tests on over 100 crystals, our DFT code's and VASP's mean charges of an element differed by 0.01 e in the median, and by about 0.3 e at most, in perchlorates, where our DFT code's match a calculation with all the electrons."}, "notes": ["A Bader charge is not an oxidation state: in a salt it's usually smaller, and in an alloy it also counts how the atoms share the space.", "Our own script averages the atoms' charges, and gives any maximum of the density on a bond between two like atoms of a non-metal or metalloid to those atoms.", "Electrons between the atoms, as in an electride, count as an atom's unless the density has a maximum there."], "values": {"mean_charges_e": {"Ni": 0.29, "Rh": -0.1, "In": 0.75, "C": -0.85}, "mean_basin_volumes_Å3": {"Ni": 11.0, "Rh": 15.3, "In": 15.2, "C": 7.6}}, "structure": {"cell": {"a": 4.074, "c": 3.886}, "sites": [["Ni", "1a", 0, 0, 0], ["Rh", "2e", 0, 0.5, 0.5], ["In", "1c", 0.5, 0.5, 0], ["C", "1b", 0, 0, 0.5]], "relaxed_in": "r²SCAN", "starting_structure": "a calculated one from the Alexandria database"}, "ground_state": {"method": "r²SCAN", "program": "our DFT code", "energy_above_hull_meV_per_atom": 87, "magnetic_order": "none"}, "run_times": {"this_property": ["Our DFT code, r²SCAN single point with Bader charges (5 atoms, 1,296 k-points): 17 s on 4 vCPUs (AMD EPYC)."]}}